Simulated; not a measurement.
{"formula": "SrCa2LaPd", "space_group": "P4/mmm", "property": "optical response and colour of a metal", "method": {"name": "r²SCAN", "program": "dft", "known_error": "In our tests on 21 metals, its reflectance near 633 nm missed the measured one by 4 percentage points in the median, but by 19 to 28 in copper, TiN and AuAl₂, and in an earlier test by 38 in VN."}, "notes": ["The spectrum is that of independent particles, without local fields or spin–orbit coupling. The free electrons' damping isn't calculated, but taken as 0.1 eV. The transitions between bands are smeared by 0.1 eV, and their lifetimes, which would smooth peaks and dips, are left out.", "A reflectance is a flat surface's at normal incidence, and the colour is that of its mirror reflection in daylight. They and ε are means over polarisations. The film is free-standing and has that mean ε, and the sunlight is AM1.5G. The sphere is far smaller than the wavelength, and a value for a range is a mean over photon energy. The dip is the lowest clear local minimum from 390 to 750 nm, and its place is only rough.", "r²SCAN misplaces the f levels of La, so the transitions from or to them are unreliable.", "The lowest plasmon is taken as the first energy at which ε₁ rises through zero with an ε₂ under 2, or under 5 if that zero is sharp. The strongest peak of energy loss can lie far higher. Over 8 eV ε₁ often grazes zero, so the plasmon can be many eV wide, and another zero could have counted. Its energy hasn't been tested against measurement."], "values": {"unscreened_plasma_energy_of_free_electrons_eV": 2.67, "least_unscreened_plasma_energy_over_polarisations_eV": 2.4, "polarisation_of_plasmon_and_onset": "along c", "lowest_plasmon_eV": 10.06, "interband_onset_eV": null, "reflectance_percent": {"450 nm": 48, "550 nm": 60, "633 nm": 61, "650 nm": 61}, "permittivity_at_633_nm": {"ε1": -6.9, "ε2": 10}, "dip_in_reflectance": {"wavelength_nm": 580, "reflectance_percent": 56}, "interband_ε2": {"0.5 eV": 57, "0.75 eV": 35, "1 eV": 23, "1.25 eV": 23, "1.5 eV": 19, "2 eV": 9.5, "3 eV": 4.5, "5 eV": 3.3}, "plasmonic_quality_−ε1/ε2_at_633_nm": 0.67, "colour_CIELAB": {"L*": 82, "a*": -6, "b*": 8, "C*": 10}, "sunlight_absorbed_by_an_opaque_piece_percent": 40, "daylight_through_a_10_nm_film_percent": 42, "width_of_hyperbolic_range_eV": 0.0, "absorption_of_a_small_sphere_in_water_um2_per_um3": {"400 to 700 nm": 44, "700 to 1350 nm": 7.0}, "mean_interband_ε2_from_800_to_2500_nm": 29}, "structure": {"cell": {"a": 5.882, "c": 5.611}, "sites": [["Sr", "1a", 0, 0, 0], ["Ca", "2e", 0, 0.5, 0.5], ["La", "1c", 0.5, 0.5, 0], ["Pd", "1d", 0.5, 0.5, 0.5]], "relaxed_in": "r²SCAN", "starting_structure": "a calculated one from the Alexandria database"}, "ground_state": {"method": "r²SCAN", "program": "dft", "energy_above_hull_meV_per_atom": 40, "magnetic_order": "none"}, "notes_on_the_results": {"notes": ["The free electrons' plasma energy is 2.67 eV (2.4 across c and 3.1 along c). The plasmon is given for light polarised along c, where the crystal conducts best. That polarisation's ε₁ first rises through zero at 0.55 eV, but with an ε₂ of 31 that is too damped to count as a plasmon. The lowest zero that is sharp, or has little loss, is the plasmon at 10.06 eV. By axis, the lowest plasmons are: 4.31 eV across c and none under 8 eV (a zero at 0.55 eV is too damped) along c.", "Up to 8 eV, the mean ε₂ of the transitions between bands has a local peak of 3.4 at 5.1 eV. For light polarised along c, the ε₂ of the transitions between bands is already over 1 at 0.3 eV, the lowest energy that is looked at, so no onset is given. A clear window, in which it stays under 1 just above the plasmon, is looked for only where the plasmon lies under 5 eV.", "At 633 nm, depending on the polarisation, it reflects 62% across c and 59% along c, a contrast of 3 points.", "Between 0.5 and 5 eV, a small sphere of it in water absorbs with its most prominent peak at 3.16 eV, where its cross-section for each volume is 78 μm² per μm³ and ε is −1.9 + 2.9i for the polarisation that absorbs most. The sphere's plasmon needs ε₁ near −3.5 and a small ε₂.", "From 4.32 eV to 6.08 eV, ε₁ is negative for one polarisation and positive for another, and that is the widest of several such stretches. But to count as hyperbolic it has to be larger in size than ε₂ in both, and no such range is 0.05 eV wide. Within that stretch it comes nearest at 4.71 eV, where ε is 1.2 + 2.6i across c and −1.6 + 3.3i along c."]}, "run_times": {"this_property": ["r²SCAN single point with independent-particle optics (5 atoms, 320 k-points, 80-point k-mesh for the optics, 115 bands, k·p interpolation between the k-points): 49 s on 4 vCPUs (AMD EPYC)."]}}